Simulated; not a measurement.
{"formula": "Ti4AuSiN2", "space_group": "P-6m2", "property": "optical response and colour of a metal", "method": {"name": "r²SCAN", "program": "dft", "known_error": "In our tests on 21 metals, its reflectance near 633 nm missed the measured one by 4 percentage points in the median, but by 19 to 28 in copper, TiN and AuAl₂, and in an earlier test by 38 in VN."}, "notes": ["The spectrum is that of independent particles, without local fields or spin–orbit coupling. The free electrons' damping isn't calculated, but taken as 0.1 eV. The transitions between bands are smeared by 0.1 eV, and their lifetimes, which would smooth peaks and dips, are left out.", "A reflectance is a flat surface's at normal incidence, and the colour is that of its mirror reflection in daylight. They and ε are means over polarisations. The film is free-standing and has that mean ε, and the sunlight is AM1.5G. The sphere is far smaller than the wavelength, and a value for a range is a mean over photon energy. The dip is the lowest clear local minimum from 390 to 750 nm, and its place is only rough.", "The lowest plasmon is taken as the first energy at which ε₁ rises through zero with an ε₂ under 2, or under 5 if that zero is sharp. The strongest peak of energy loss can lie far higher. Over 8 eV ε₁ often grazes zero, so the plasmon can be many eV wide, and another zero could have counted. Its energy hasn't been tested against measurement."], "values": {"unscreened_plasma_energy_of_free_electrons_eV": 3.36, "least_unscreened_plasma_energy_over_polarisations_eV": 1.64, "polarisation_of_plasmon_and_onset": "across c", "lowest_plasmon_eV": 15.24, "interband_onset_eV": null, "reflectance_percent": {"450 nm": 53, "550 nm": 55, "633 nm": 51, "650 nm": 53}, "permittivity_at_633_nm": {"ε1": 0.33, "ε2": 18}, "dip_in_reflectance": {"wavelength_nm": 620, "reflectance_percent": 51}, "interband_ε2": {"0.5 eV": 55, "0.75 eV": 56, "1 eV": 56, "1.25 eV": 40, "1.5 eV": 30, "2 eV": 18, "3 eV": 12, "5 eV": 9.2}, "colour_CIELAB": {"L*": 78, "a*": -3, "b*": 1, "C*": 3}, "sunlight_absorbed_by_an_opaque_piece_percent": 40, "daylight_through_a_10_nm_film_percent": 22, "width_of_hyperbolic_range_eV": 0.0, "absorption_of_a_small_sphere_in_water_um2_per_um3": {"400 to 700 nm": 16, "700 to 1350 nm": 4.3}, "mean_interband_ε2_from_800_to_2500_nm": 49}, "structure": {"cell": {"a": 3.006, "c": 13.088}, "sites": [["Ti", "2g", 0, 0, 0.3473], ["Ti", "2h", "1/3", "2/3", 0.1711], ["Au", "1a", 0, 0, 0], ["Si", "1d", "1/3", "2/3", 0.5], ["N", "2i", "2/3", "1/3", 0.2564]], "relaxed_in": "r²SCAN", "starting_structure": "a calculated one from the Open Quantum Materials Database"}, "ground_state": {"method": "r²SCAN", "program": "dft", "energy_above_hull_meV_per_atom": 67, "magnetic_order": "none"}, "notes_on_the_results": {"notes": ["The free electrons' plasma energy is 3.36 eV (3.9 across c and 1.6 along c). The plasmon is given for light polarised across c, where the crystal conducts best. That polarisation's ε₁ first rises through zero at 0.51 eV, but with an ε₂ of 61 that is too damped to count as a plasmon. The lowest zero that is sharp, or has little loss, is the plasmon at 15.24 eV.", "Up to 8 eV, the mean ε₂ of the transitions between bands has a local peak of 11 at 5.4 eV. For light polarised across c, the ε₂ of the transitions between bands is already over 1 at 0.3 eV, the lowest energy that is looked at, so no onset is given. A clear window, in which it stays under 1 just above the plasmon, is looked for only where the plasmon lies under 5 eV.", "At 633 nm, by axis, ε is 0.85 + 18i across c and −0.71 + 18i along c.", "Between 0.5 and 5 eV, a small sphere of it in water absorbs with its most prominent peak at 3.84 eV, where its cross-section for each volume is 48 μm² per μm³ and ε is −1.1 + 7.7i for the polarisation that absorbs most. The sphere's plasmon needs ε₁ near −3.5 and a small ε₂.", "From 5.39 eV to 6.54 eV, ε₁ is negative for one polarisation and positive for another, and that is the widest of several such stretches. But to count as hyperbolic it has to be larger in size than ε₂ in both, and no such range is 0.05 eV wide. Within that stretch it comes nearest at 5.92 eV, where ε is −3.0 + 8.1i across c and 2.5 + 9.6i along c."]}, "run_times": {"this_property": ["r²SCAN single point with independent-particle optics (8 atoms, 784 k-points, 95 bands, k·p interpolation between the k-points): 64 s on 4 vCPUs (AMD EPYC)."]}}